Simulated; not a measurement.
{"formula": "Zr5Al3", "space_group": "I4/mcm", "property": "barrier to an atom's migration", "of": {"atom": "Zr", "mechanism": "vacancy", "path": "the easiest"}, "method": {"name": "r²SCAN in a supercell, on paths from nudged elastic bands in the learned potential PET-OMat", "program": "The DFT code, with UPET 0.3.1 and ASE 3.30 for the paths", "known_error": "For vacancies in eight pure metals in our tests, plain r²SCAN missed measured barriers by 0.12 eV on average."}, "notes": ["The barrier is the least energy, above the lowest form of one isolated vacancy, at which the hops that were found join into an endless path. The energy to make the vacancy, its binding to other defects, and zero-point motion are left out.", "The supercell has 48 atoms and repeats every 11.1 Å, with the crystal's lattice held. The vacancy is neutral, since the crystal is a metal.", "The potential's own figures, the hops' lengths and the size corrections come from structures that the learned potential PET-OMat relaxed and DFT didn't. The potential was trained on PBE.", "Only hops between Zr's own sites were tried, though in an alloy a path through another element's may be lower.", "Each energy has its own size correction, for the strain between the defect and its periodic copies, which the potential finds in a cell of 288 atoms.", "For such a defect a potential can be much farther from DFT than for a simple ion in a salt. PET-OMat takes no spins as input, and learned mostly from parallel ones.", "An element's sites are numbered in the order in which the structure lists them.", "The search follows a limited number of forms and hops, and can miss a lower path.", "Fixed settings of the search for hops, unless a run says otherwise: BFGS relaxes the defect's forms to 0.015 eV/Å or for 150 steps, whichever comes first. Each hop is first relaxed halfway along, in up to 5 of the roomiest ways past the atoms in between. Only hops that may bear on a barrier, and a few more, get a band, by one of those ways. Another way gets one only if its middle lies below that band's top, so a lower way can be missed. A band starts with 5 to 9 images between its ends, and has springs of 1 eV/Å² and the improved tangent. FIRE moves it to 0.3 eV/Å or for 25 steps, and then, with its top image climbing and looser limits for the others, to 0.04 eV/Å or for 80 steps. A band that passes a resting place is split there. A top image that hasn't settled is then moved on its own, by BFGS. A hop is given up if its ends relax to other places, if over 0.12 eV/Å is left on its top image, or if an atom jumps over 2.2 Å between images. In a larger cell BFGS relaxes each form and saddle to 0.01 eV/Å or for 110 steps, with a saddle kept from moving along its unstable mode, or along its band if none is found. It counts as lost there if its fastest atom's distance to one of its 4 nearest neighbours changes by over 0.3 Å. Any band still running 120 minutes into the search is stopped, and so is any relaxation at 180 minutes.", "Fixed settings of the denser bands in PET-OMat: up to 12 hops that still have no saddle, and may decide the easiest path or the barrier that was asked for, get such bands from two starts, and keep the lower. Those have 7 to 35 images between their ends, whatever number the run has set, and springs of 5 eV/Å². FIRE moves them whole for up to 250 steps, and only then do their top images climb, by BFGS. They are given up 220 minutes into the search, and in this potential the search's other two limits on time are 180 minutes longer than usual.", "Fixed settings of DFT's correction of a hop: it takes up to 10 quasi-Newton steps, which start from the potential's force constants and move no atom over 0.2 Å. They end once the next is predicted to change the energy by under 0.02 eV, or 0.06 after the last that is allowed, and that change is added. A saddle whose first forces reach 0.15 eV/Å (rms) is also tested by a step off it, if any step is left.", "The remaining notes are on the crystal's structure and ground state.", "r²SCAN can give a metal moments that are too large, or that the real one lacks, and can choose the wrong order."], "caution": "Some of these results are doubtful; see the notes after them.", "structure": {"cell": {"a": 11.117, "c": 5.369}, "sites": [["Zr", "4b", 0, 0.5, 0.25], ["Zr", "16k", 0.0783, 0.2193, 0], ["Al", "4a", 0, 0, 0.25], ["Al", "8h", 0.1636, 0.6636, 0]], "relaxed_in": "r²SCAN", "starting_structure": "a calculated one from the Materials Project"}, "values": {"barrier_eV": 0.12, "path_crosses_the_crystal": "along c", "hops_calculated_in_DFT": [{"between": "Zr1 and the split form on Zr1/Zr1", "length_Å": 1.34, "direction": "along c", "saddle_above_the_lowest_form_eV": 0.12}], "energy_above_the_lowest_form_eV": {"Zr1": 0.0, "the split form on Zr1/Zr1": 0.1}, "neighbours_of_the_moving_atom": {"at_the_limiting_saddle": "4 Al at 2.75 to 3.20 Å and 5 Zr at 3.31 to 3.40 Å", "nearest_other_atom_there": "Zr at 3.90 Å", "nearest_Al_there_had_they_not_moved": "2.62 to 3.37 Å", "nearest_Al_when_it_is_on_its_lattice_site": "4 at 2.90 Å"}, "size_correction_in_the_barrier_eV": 0.0, "by_the_learned_potential_alone": {"barrier_eV": 0.08, "energies_along_the_limiting_hop_without_size_correction_eV": [0.05, 0.05, 0.05, 0.05, 0.04, 0.01, 0.0], "limiting_hop_bows_by_Å": 0.0}}, "ground_state": {"method": "r²SCAN", "program": "dft", "energy_above_hull_meV_per_atom": 23, "magnetic_order": "ferromagnetic", "kind_of_order_is_decided_in_this_method": false}, "notes_on_the_results": {"notes": ["As the potential relaxes it, without DFT, the vacancy is split, with one Zr between two empty sites, Zr1 and Zr1, that lie 2.68 Å apart (that Zr has 2 Al at 2.72 Å and 4 Zr at 3.26 Å). It is 0.08 eV higher at Zr1 and 0.99 eV higher at Zr2.", "The potential's figures are counted from its own lowest form, which it puts 0.08 eV below the one that is lowest in r²SCAN.", "The supercell's net moment is 14.8 μB with the vacancy at rest, and 14.3 at the saddle, where the moving Zr has 0.3. Each was started from one pattern of spins, and other states of the spins or orbitals, which weren't searched, could shift the barrier.", "On the potential's vacancy and saddle, r²SCAN found forces of 0.12 eV/Å (rms). Relaxing them in r²SCAN moved atoms by up to 0.20 Å. That took 1 step for the vacancy and 1 step for the saddle.", "Of 10 candidate hops, the potential has a finished band for 7. The search dropped 1 of the 10 beforehand, for lying over about 5 eV halfway or for sliding to another resting place. With no correction for the cell's size, it has the limiting hop's top at 0.05 eV. The lowest hops that this calculation left to the potential are one from Zr2 to Zr2, of 3.20 Å in the ac plane, with its top at 1.50 eV; one from Zr2 to Zr2, of 3.18 Å along ⟨110⟩, at 1.75 eV; one from Zr1 to Zr2, of 3.51 Å, at 2.05 eV. Those with no finished band include one from Zr2 to Zr2, of 3.66 Å along ⟨210⟩, whose roughly relaxed middle lies at 3.02 eV.", "No barrier is given for all three directions, since the lowest path that was found between Zr's own sites needs a hop of 3.48 Å, while Al's lie 2.90 Å from them, so that a cycle of jumps through those, which isn't tried, may be lower.", "In the supercell the potential has 0.05 eV for the saddle that limits its own easiest path, and on the same structures, with no atom moved, a second potential, MACE-MPA-0, has −0.12 eV.", "The remaining notes are on the crystal's structure and ground state.", "Learned potentials relaxed some other structures of this formula and put them higher, and DFT didn't calculate them, so one may still be lower.", "The magnetic order is undecided, since the lowest states are too close to rank with confidence."]}, "run_times": {"this_property": ["The learned potential PET-OMat, relaxations and nudged elastic bands for a vacancy's hops, then single points of the smaller cell in MACE-MPA-0 (47 atoms, at least 7 paths, minima and saddles relaxed again with 287 atoms): 3.9 min on 16 vCPUs (AMD EPYC).", "The learned potential PET-OMat, finite-difference Hessian to precondition DFT's steps, 3 runs (47 atoms): 18 s each on 4 vCPUs (Intel Xeon), summing to 54 s.", "r²SCAN single point, 6 runs (47 atoms, 75 k-points, spin-polarised): 82 s to 3.0 min each on 16 vCPUs, summing to 13 min.", "Together these used 4.7 vCPU-hours."]}}